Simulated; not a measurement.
{"formula": "CrSn2O5", "space_group": "P-1", "property": "band gap", "method": {"name": "HSE06, without phonons or spin–orbit coupling", "program": "dft", "known_error": "In our tests on 44 magnetic insulators of 3d metals, HSE06 missed the measured gap, mostly an edge of absorption, by 0.7 eV on average, and was usually too wide."}, "notes": ["Whether the gap is direct is judged in the zone of the magnetic cell, which is twice as large as the crystal's primitive cell and folds its bands.", "HSE06 can hold up moments and open a false gap in a compound that is really a metal, as many with one d electron or a mixed valence are.", "HSE06 with spin–orbit coupling isn't set up here for magnets.", "Spin–orbit coupling, which is left out, may change this gap.", "The remaining notes are on the crystal's structure and ground state.", "r²SCAN+U can choose the wrong magnetic order, or give one to a crystal that really has none.", "With a U, an order of the d orbitals can distort a crystal far more than it really does."], "caution": "The crystal's structure or ground state is in some doubt; see the notes after the results.", "structure": {"cell": {"a": 5.45, "b": 5.788, "c": 7.447, "alpha": 107.42, "beta": 94.76, "gamma": 114.88}, "sites": [["Cr", "1a", 0, 0, 0], ["Cr", "1b", 0, 0, 0.5], ["Sn", "2i", 0.3609, 0.7314, 0.2777], ["Sn", "2i", 0.3641, 0.7373, 0.783], ["O", "2i", 0.0196, 0.3668, 0.1611], ["O", "2i", 0.2334, 0.0085, 0.2327], ["O", "2i", 0.2657, 0.8409, 0.5479], ["O", "2i", 0.3426, 0.3728, 0.6472], ["O", "2i", 0.4322, 0.1725, 0.9373]], "relaxed_in": "r²SCAN+U (U = 1 eV on Cr)", "starting_structure": "a calculated one from the Open Quantum Materials Database"}, "values": {"band_gap_eV": 0.13, "gap_type": "indirect", "least_direct_gap_eV": 0.26, "band_gap_with_spin_orbit_eV": null, "sizes_of_the_largest_moments_within_atomic_spheres_μB": {"Cr": 3.15}}, "ground_state": {"method": "r²SCAN+U", "program": "dft", "energy_above_hull_meV_per_atom": 206, "band_gap_eV": 0.0, "band_gap_with_spin_orbit_eV": 0.0, "magnetic_order": "antiferromagnetic"}, "notes_on_the_results": {"notes": ["The remaining notes are on the crystal's structure and ground state.", "The crystal's relaxation began in space group C2/c with 16 atoms in the primitive cell, and didn't keep that symmetry.", "The ground state's Fermi level lies about 1.0 eV above a gap of about 0.4 eV, with 4 electrons between them for every 32 atoms.", "The crystal comes out as a metal with its U, which suits insulators: a U favours moments, and an order of charges or orbitals that would open a gap can be missed."]}, "run_times": {"this_property": ["HSE06 single point with band energies, 5 runs (32 atoms, 60 k-points, spin-polarised): from 97 s (bands at 11 k-points) to 2.4 min (bands at 15 k-points) on 32 vCPUs (AMD EPYC), summing to 9.9 min.", "PBEsol+U single point, 2 runs (32 atoms, 8 k-points, spin-polarised): 12 to 17 s each on 4 vCPUs (AMD EPYC).", "PBEsol+U search for the lowest filling of the orbitals (32 atoms, 8 k-points, spin-polarised, light settings): 96 s on 4 vCPUs (AMD EPYC).", "Together these used 5.4 vCPU-hours."]}}